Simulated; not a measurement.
{"series": "Be in place of In at the dislocations of InP", "what_changes": "the dislocation", "about": "These values are gathered from the members' own records, and the series may have further members that aren't given here. A pair of members is compared in the methods that have both. The methods disagree on it if two put it in opposite orders, each by more than any stated margin, and it's otherwise too close to tell if one is within that margin. Signs are counted likewise. A percentage is null where the mean size is within the margin. Agreement between methods doesn't show that they're right.", "quantities": [{"quantity": "the binding energy at the best place found, with the Fermi level at mid-gap unless a note says otherwise, in eV (positive for attraction)", "methods_and_checks": ["Plane-wave PAW DFT, on periodic arrays of dislocations 1 to 4 nm apart. r²SCAN relaxed the structures, and the other methods are single points. This kind of calculation missed its small check against measurements. In Si, r²SCAN binds neutral O 44% and neutral B 90% more strongly than measured, and neutral Au 53% more weakly, though measurements average over sites. A weaker check of sites, mostly against images of nitride alloys, passed with 9 of 10: in eight cases in GaN, AlN and diamond (four from one experiment) r²SCAN puts the solute on the observed side of the core, as its size alone would, and in GaN it picks the dislocation that gathers more Al, but not the one that gathers more Mg. Binding energies in other hosts, and the charge levels, are unchecked."], "members": [{"member": "30° Shockley partial (In core)", "note": "Its charge is +1 at the core and −1 in the perfect crystal. Its Fermi level is 65% of the way up the gap. Its record lists doubts.", "HSE06": 0.85, "dielectric-dependent r²SCAN hybrid": 0.69}, {"member": "30° Shockley partial (P core)", "note": "Its charge is −1 at the core and −1 in the perfect crystal. Its record lists doubts.", "HSE06": 0.3}, {"member": "90° Shockley partial (In core; double period)", "note": "Its charge is +1 at the core and −1 in the perfect crystal. Its Fermi level is 64% of the way up the gap. Its record lists doubts."}, {"member": "90° Shockley partial (P core; double period)", "note": "Its charge is −1 at the core and −1 in the perfect crystal. Its record lists doubts."}, {"member": "perfect 60° dislocation (In core)", "note": "Its charge is −1 at the core and −1 in the perfect crystal. Its record lists doubts.", "r²SCAN": 0.5, "HSE06": 0.56}, {"member": "perfect 60° dislocation (P core)", "note": "Its charge is +1 at the core and −1 in the perfect crystal. Its Fermi level is 63% of the way up the gap. Its record lists doubts.", "r²SCAN": 0.48, "HSE06": 0.68, "dielectric-dependent r²SCAN hybrid": 0.44}, {"member": "Lomer edge dislocation (In core)", "note": "Its charge is +1 at the core and −1 in the perfect crystal. Its record lists doubts."}, {"member": "Lomer edge dislocation (P core)", "note": "Its charge is −1 at the core and −1 in the perfect crystal. Its record lists doubts.", "r²SCAN": 0.88, "HSE06": 0.94, "dielectric-dependent r²SCAN hybrid": 0.91}, {"member": "perfect screw dislocation (glide set)", "note": "Its charge is +1 at the core and −1 in the perfect crystal.", "HSE06": 0.83, "dielectric-dependent r²SCAN hybrid": 0.68}]}]}